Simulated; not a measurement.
{"formula": "C13H17NO3S3", "space_group": "P-1", "property": "band gap", "method": {"name": "HSE06, without phonons or spin–orbit coupling, but for the values that name the coupling", "program": "dft", "known_error": ""}, "notes": ["Coordinates of k are in the reciprocal axes of the conventional cell."], "values": {"band_gap_eV": 3.58, "gap_type": "indirect, but nearly direct", "valence_top_at": "zone-boundary point k = (0, 0.5, −0.5)", "conduction_bottom_at": "zone-boundary point k = (0.5, 0, −0.5)", "least_direct_gap_eV": 3.6, "least_direct_gap_at": "zone-boundary point k = (0.5, 0, −0.5)", "band_gap_with_spin_orbit_eV": 3.58}, "structure": {"cell": {"a": 6.281, "b": 10.308, "c": 11.204, "alpha": 99.05, "beta": 97.81, "gamma": 98.08}, "sites": [["C", "2i", 0.0221, 0.2235, 0.4662], ["C", "2i", 0.0035, 0.4067, 0.8565], ["C", "2i", 0.0333, 0.2331, 0.9778], ["C", "2i", 0.0872, 0.7928, 0.6675], ["C", "2i", 0.1402, 0.8161, 0.4513], ["C", "2i", 0.1279, 0.3423, 0.932], ["C", "2i", 0.1923, 0.8065, 0.0501], ["C", "2i", 0.2203, 0.6382, 0.174], ["C", "2i", 0.1744, 0.1588, 0.0509], ["C", "2i", 0.2673, 0.7086, 0.6765], ["C", "2i", 0.3198, 0.7436, 0.1267], ["C", "2i", 0.3456, 0.7526, 0.4694], ["C", "2i", 0.4378, 0.7659, 0.606], ["H", "2i", 0.0341, 0.2328, 0.2752], ["H", "2i", 0.0607, 0.7907, 0.3557], ["H", "2i", 0.0791, 0.4903, 0.8207], ["H", "2i", 0.1495, 0.1607, 0.4713], ["H", "2i", 0.0792, 0.0887, 0.0946], ["H", "2i", 0.1893, 0.9242, 0.4714], ["H", "2i", 0.2189, 0.3705, 0.5778], ["H", "2i", 0.2688, 0.8889, 0.013], ["H", "2i", 0.2019, 0.6046, 0.6358], ["H", "2i", 0.1809, 0.5501, 0.4319], ["H", "2i", 0.2647, 0.1015, 0.9907], ["H", "2i", 0.3023, 0.3763, 0.9553], ["H", "2i", 0.2934, 0.2268, 0.121], ["H", "2i", 0.3384, 0.7123, 0.7716], ["H", "2i", 0.4944, 0.7761, 0.1505], ["H", "2i", 0.4696, 0.8031, 0.4251], ["H", "2i", 0.4176, 0.2815, 0.3834], ["O", "2i", 0.1186, 0.361, 0.5011], ["O", "2i", 0.3024, 0.4219, 0.2499], ["O", "2i", 0.4011, 0.3815, 0.7165], ["N", "2i", 0.3117, 0.6102, 0.4142], ["S", "2i", 0.2153, 0.9655, 0.7284], ["S", "2i", 0.3719, 0.5638, 0.2797], ["S", "2i", 0.4771, 0.0594, 0.3214]], "relaxed_in": "r²SCAN+rVV10", "starting_structure": "a measured one from the Crystallography Open Database"}, "ground_state": {"method": "r²SCAN+rVV10", "program": "dft", "energy_above_hull_meV_per_atom": 173, "band_gap_eV": 2.59, "magnetic_order": "none"}, "notes_on_the_results": {"notes": ["Spin–orbit coupling doesn't change the gap in r²SCAN on this structure, and so is taken not to change HSE06's.", "The remaining notes are on the crystal's structure and ground state.", "Its volume ends 16% smaller and its cell's c ends 7% shorter than in the measured structure from which it began. The calculation leaves out thermal and zero-point expansion."]}, "run_times": {"this_property": ["HSE06 single point with band energies (74 atoms, 16 k-points, bands at 5 k-points): 38 s on 32 vCPUs (Intel Xeon).", "r²SCAN single point, 2 runs (74 atoms): 7 s (16 k-points) and 26 s (72 k-points) on 16 vCPUs (AMD EPYC).", "r²SCAN single point with band energies, 3 runs (74 atoms, 16 k-points): from 19 s (bands at 62 k-points) to 28 s (bands at 30 k-points) on 16 vCPUs, summing to 73 s.", "r²SCAN+SOC single point with band energies (74 atoms, 16 k-points, with a search for the band edges over many further k-points): 85 s on 16 vCPUs (Intel Xeon).", "Together these used 71 vCPU-minutes.", "Of these, the runs added for a study of the band edges with spin–orbit coupling (methods run: r²SCAN, r²SCAN+SOC) used 51 vCPU-minutes.", "A calculation may also rest on runs that weren't added for it."]}}